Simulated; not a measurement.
{"formula": "Cu2O", "space_group": "Pn-3m", "property": "vacancy", "of": {"defect": "Cu vacancy", "charge": 0}, "method": {"name": "r²SCAN supercell, relaxed in a fixed cell", "program": "dft", "known_error": "In 25 pure metals the vacancy's energy was 0.3 eV from the measured one on average and up to 1.1 eV off, and five vacancies other than O's in compounds with a gap were 0.2 to 1.1 eV too low; no alloy or metallic compound was checked, and of magnetic compounds only two oxides, whose O vacancies were 0.3 and 0.9 eV too high."}, "notes": ["It is in a supercell of 72 atoms that repeats every 10.4 Å.", "This functional tends to spread holes that may really be localised, with a distortion and a deep level, and no starting structure was made to localise one.", "Only the neutral defect was calculated, though in a crystal with a gap a charged one may cost less.", "The remaining notes are on the crystal's structure and ground state.", "r²SCAN binds monovalent Cu in oxides too weakly against divalent Cu and the metal, by about 0.1 eV for each Cu atom in our test against measurement. So it makes Cu₂O unstable against CuO and Cu, though the real one is stable.", "r²SCAN puts Cu's and Ag's filled d levels too high, so such a compound's gap is typically 0.8 to 1.5 eV too narrow, and can close."], "caution": "Some of these results are doubtful; see the notes after them.", "structure": {"origin_choice": 2, "cell": {"a": 4.246}, "sites": [["Cu", "4b", 0, 0, 0], ["O", "2a", 0.25, 0.25, 0.25]], "relaxed_in": "r²SCAN", "starting_structure": "a measured one from the Crystallography Open Database"}, "values": {"formation_energy_with_its_atom_put_in_its_element_eV": 0.53, "the_same_with_no_atom_moved_eV": 0.66, "element_as": "fcc Cu (space group Fm-3m)", "change_of_net_moment_muB": null}, "ground_state": {"method": "r²SCAN", "program": "dft", "energy_above_hull_meV_per_atom": 27, "magnetic_order": "none"}, "notes_on_the_results": {"notes": ["Relaxing moves the nearest atoms: 2 O by 0.13 Å inwards on average.", "It has no moment in this cell, where both spins share an odd number of electrons equally, though a lone vacancy would have at least one unpaired. The crystal's gap in r²SCAN is 0.79 eV, and the vacancy leaves 1.0 holes in the valence band or near it. Electrons or holes crowd the band of so small a cell, and an estimate of that, 0.06 eV, has been taken off the energy.", "A learned potential (PET-OMat) gave DFT its first guess, and found no other low minimum by pushing the atoms around this vacancy.", "The crystal lies above a mixture that has elemental Cu, so Cu's chemical potential in it may be above the element's, which would raise the energy by as much."]}, "run_times": {"this_property": ["The learned potential PET-OMat, relaxations of a supercell with a vacancy (71 atoms, 1 defect position): 55 s on 16 vCPUs (AMD EPYC).", "r²SCAN relaxation in a fixed cell, 2 runs (18 k-points): 5.4 min (72 atoms, 4 steps) and 6.5 min (71 atoms, 6 steps) on 16 vCPUs (Intel Xeon).", "r²SCAN single point, 4 runs (71 atoms): from 56 s (36 k-points) to 6.2 min (18 k-points, spin-polarised) on 16 vCPUs (AMD EPYC), summing to 14 min.", "r²SCAN single point (6 atoms, 216 k-points): 7 s on 4 vCPUs (Intel Xeon).", "Together these used 7.2 vCPU-hours.", "Its runs, timed or not, include those on the perfect crystal, but not any shared ones behind its element's energy."]}}